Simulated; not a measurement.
{"formula": "PbSe", "space_group": "P6_3mc", "property": "Seebeck coefficient against doping and temperature", "of": {"carriers": "holes"}, "method": {"name": "Boltzmann equation at a constant relaxation time, on HSE06's bands with spin–orbit coupling, as our own script fitted them to its levels and r²SCAN's", "program": "The DFT code and BoltzTraP2 26.3.1", "known_error": "In our tests on five undoped semimetals at 300 K, it had the wrong sign in two, and missed the measured coefficients by 8 to 79 μV/K, while it gave another, Fe₂VAl, a false gap of about 1 eV. In later tests with the DFT code on ScAs and WSi₂, whose bands overlap by over 1 eV, it had the right signs, and missed their small coefficients by up to 7 μV/K. In our tests on 16 doped crystals with gaps under 1 eV in r²SCAN, it missed 66 measured coefficients by 20 μV/K in the median, and nine in ten by under 70."}, "notes": ["BoltzTraP2 interpolated the bands from 241 k-points that symmetry leaves distinct, and misses further points near the edges by about 3 meV.", "Each mass is that of one parabolic band with as many holes and the same conductivity or Seebeck coefficient. Those are of the holes alone, and count the undoped crystal's own among them.", "The values without an axis are for grains of all orientations side by side.", "While one sign of carrier conducts, the coefficient depends on how the relaxation time changes with energy, and not on its length. The second set of values has scattering in proportion to the density of states, which in doped crystals missed measurements by more, nearly always falling short, and sometimes had the wrong sign.", "Doping only moves the Fermi level in the static crystal's bands, which is crude at 10²¹ per cm³. Phonon drag and polarons are left out, and whether the crystal can be so doped or so heated isn't calculated.", "The remaining notes are on the crystal's structure and ground state.", "Without spin–orbit coupling, the gap in r²SCAN+rVV10 of a compound of Pb, Bi or Po can be far wider than the real one, as it is in PbTe and Bi₂Te₃.", "With spin–orbit coupling a gap in r²SCAN+rVV10 is usually too narrow, so it needn't be nearer the real one than the gap without."], "caution": "Some of these results are doubtful; see the notes after them.", "values": {"net_doping_per_cm3": [1e+18, 1e+19, 1e+20, 1e+21], "seebeck_coefficient_microvolt_per_K": {"300 K": [165, 81, 63, null], "600 K": [5, 121, 116, null], "900 K": [-31, 28, 149, null]}, "seebeck_coefficient_with_scattering_by_density_of_states_microvolt_per_K": {"300 K": [176, 11, 6, null], "600 K": [103, 63, -5, null], "900 K": [58, 55, 14, null]}, "seebeck_coefficient_by_axis_microvolt_per_K": {"a": {"300 K": [170, 77, 57, null], "600 K": [8, 115, 109, null], "900 K": [-37, 20, 142, null]}, "c": {"300 K": [158, 87, 70, null], "600 K": [0, 130, 125, null], "900 K": [-23, 38, 158, null]}}, "conductivity_over_relaxation_time_1e18_per_ohm_m_s": {"300 K": [0.48, 2.6, 12, null], "600 K": [1.7, 2.4, 11, null], "900 K": [4.3, 4.4, 11, null]}, "conductivity_over_relaxation_time_by_axis_1e18_per_ohm_m_s": {"a": {"300 K": [0.44, 2.4, 9.3, null], "600 K": [1.5, 2.1, 9.1, null], "900 K": [3.7, 3.8, 8.9, null]}, "c": {"300 K": [0.55, 2.9, 16, null], "600 K": [2.1, 2.9, 15, null], "900 K": [5.6, 5.7, 15, null]}}, "undoped_seebeck_coefficient_microvolt_per_K": {"300 K": 60, "600 K": -18, "900 K": -37}, "undoped_seebeck_coefficient_with_scattering_by_density_of_states_microvolt_per_K": {"300 K": 219, "600 K": 105, "900 K": 58}, "undoped_seebeck_coefficient_by_axis_microvolt_per_K": {"a": {"300 K": 75, "600 K": -13, "900 K": -43}, "c": {"300 K": 37, "600 K": -24, "900 K": -30}}, "undoped_conductivity_over_relaxation_time_1e18_per_ohm_m_s": {"300 K": 0.28, "600 K": 1.7, "900 K": 4.3}, "undoped_conductivity_over_relaxation_time_by_axis_1e18_per_ohm_m_s": {"a": {"300 K": 0.25, "600 K": 1.5, "900 K": 3.7}, "c": {"300 K": 0.33, "600 K": 2.1, "900 K": 5.6}}, "undoped_carriers_of_each_sign_per_cm3": {"300 K": 5.1e+17, "600 K": 4.7e+18, "900 K": 1.6e+19}, "fermi_level_below_the_valence_band_top_eV": {"300 K": [-0.01, 0.09, 0.24, null], "600 K": [0.0, 0.05, 0.22, null], "900 K": [0.01, 0.03, 0.19, null]}, "conductivity_mass_in_electron_masses": {"300 K": [0.075, 0.11, 0.24, null], "600 K": [0.13, 0.15, 0.25, null], "900 K": [0.2, 0.21, 0.26, null]}, "seebeck_mass_in_electron_masses": {"300 K": [0.12, 0.13, 0.46, null], "600 K": [0.19, 0.22, 0.47, null], "900 K": [0.33, 0.35, 0.5, null]}, "highest_power_factor_over_relaxation_time_1e10_W_per_m_K2_s": {"300 K": 5.1, "600 K": 18, "900 K": 35}, "doping_at_that_power_factor_per_cm3": {"300 K": 2e+20, "600 K": 3e+20, "900 K": 4e+20}, "seebeck_coefficient_at_that_power_factor_microvolt_per_K": {"300 K": 50, "600 K": 82, "900 K": 98}, "with_a_coefficient_of_at_least_100_microvolt_per_K": {"highest_power_factor_over_relaxation_time_1e10_W_per_m_K2_s": {"300 K": 2.0, "600 K": 17, "900 K": 35}, "doping_at_that_power_factor_per_cm3": {"300 K": 3e+18, "600 K": 2e+20, "900 K": 4e+20}, "seebeck_coefficient_at_that_power_factor_microvolt_per_K": {"300 K": 133, "600 K": 100, "900 K": 102}}, "gap_of_these_bands_eV": 0.11}, "structure": {"cell": {"a": 4.233, "c": 7.626}, "sites": [["Pb", "2a", 0, 0, 0], ["Se", "2b", "1/3", "2/3", 0.2242]], "relaxed_in": "r²SCAN+rVV10", "starting_structure": "a calculated one from the Alexandria database"}, "ground_state": {"method": "r²SCAN+rVV10", "program": "dft", "energy_above_hull_meV_per_atom": 56, "magnetic_order": "none"}, "notes_on_the_results": {"notes": ["The bands are r²SCAN's, corrected by a fit to HSE06's own levels at 44 k-points. Near the edges the fit misses a point that is left out of it by about 2 meV, on average.", "The bands have a gap of 0.11 eV, against a gap of 0.06 eV in r²SCAN with spin–orbit coupling. A narrow gap or an overlap can change much with the method, and these results with it.", "Within 0.3 eV of their top, the valence bands have maxima at a point near k = (0.05, 0, 0) (one valley, in one spin–orbit branch) and at K (2 valleys, 0.14 eV lower). Here k is in the reciprocal axes of the conventional cell. Valleys with a barrier of under 15 meV between them count as one. Where the coupling parts the spins, a valley that is named for a point may lie beside it.", "The undoped crystal's own electrons and holes change the coefficient by 10 μV/K or more up to 10¹⁸ per cm³ at 300 K, up to 10¹⁹ at 600 K and up to 10²⁰ at 900 K, and the second set's often at heavier doping and lower temperature too. Those values, of which some even have their sign reversed, hang on the gap, and on giving electrons and holes the same relaxation time.", "The undoped values hang on the gap, and the coefficient above all on the assumption that electrons and holes have the same relaxation time. At 600 and 900 K the two sets disagree even in its sign, so the bands alone don't settle it.", "A null Seebeck coefficient at one doping is where the Fermi level would lie over 0.5 eV beyond the gap, which wasn't calculated.", "The highest power factor is sought among the dopings of 10¹⁷ to 10²¹ per cm³ that give the coefficient the carriers' own sign, and leave the Fermi level within 0.5 eV of the gap. At 300, 600 and 900 K its coefficient is under 100 μV/K in size, so the carriers' own conduction of heat would leave a poor thermoelectric.", "The remaining notes are on the crystal's structure and ground state.", "The crystal lies 56 meV per atom above another structure of this formula, a measured one (COD 9011360) in space group Fm-3m."]}, "run_times": {"this_property": ["r²SCAN single point, 2 runs (4 atoms): 5 s (108 k-points) and 12 s (405 k-points) on 4 vCPUs (Intel Xeon).", "r²SCAN single point with band energies, 4 runs (4 atoms, 256 k-points): from 11 s (bands at 10 k-points) to 26 s (bands at 110 k-points) on 4 vCPUs (Intel Xeon), summing to 64 s.", "r²SCAN+SOC single point with band energies, 3 runs (4 atoms, 196 k-points): from 19 s (bands at 10 k-points) to 27 s (bands at 36 k-points) on 4 vCPUs (Intel Xeon), summing to 71 s.", "r²SCAN+SOC single point with band energies, 2 runs (4 atoms, 196 k-points): 6 s (bands at 116 k-points) and 23 s (bands at 103 k-points) on 16 vCPUs.", "Gaussian-process model of a hybrid's correction to the bands, 3 runs: 1 s each on 4 vCPUs (AMD EPYC), summing to 3 s.", "HSE06+SOC single point with band energies, 2 runs (4 atoms, 75 k-points, light settings): 46 s (bands at 15 k-points) and 2.4 min (bands at 19 k-points) on 16 vCPUs.", "BoltzTraP2, band interpolation and Boltzmann transport (4 atoms, 8 bands, 241 irreducible k-points): 12 s on 4 vCPUs (AMD EPYC).", "BoltzTraP2, band interpolation and search for valleys (4 atoms, 8 bands, 241 irreducible k-points): 9 s on 4 vCPUs (AMD EPYC).", "Together these used 69 vCPU-minutes."]}}